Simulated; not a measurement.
{"formula": "NiIrB", "space_group": "F-43m", "property": "plasma frequency and Fermi velocity", "method": {"name": "r²SCAN", "program": "The DFT code and BoltzTraP2 26.3.1", "known_error": "In our tests on 28 metals, its plasma frequencies missed the measured ones by 13% in the median and were mostly too high, most of all in the magnets Fe and FeSn, at 1.7 and 2.6 times the measured."}, "notes": ["BoltzTraP2 interpolated the bands from 195 irreducible k-points. The sums over the Fermi surface are at 300 K, without spin–orbit coupling. The plasma frequency is Drude's, unscreened. All electrons are taken to have one mean free path λ, which isn't calculated. Correlations that make electrons heavier are left out."], "structure": {"cell": {"a": 5.065}, "sites": [["Ni", "4a", 0, 0, 0], ["Ir", "4b", 0.5, 0.5, 0.5], ["B", "4c", 0.25, 0.25, 0.25]], "relaxed_in": "r²SCAN", "starting_structure": "a calculated one from the Alexandria database"}, "values": {"plasma_frequency_eV": 7.84, "rms_fermi_velocity_1e5_m_per_s": 6.57, "resistivity_times_mean_free_path_1e-16_ohm_m2": 5.69}, "ground_state": {"method": "r²SCAN", "program": "dft", "energy_above_hull_meV_per_atom": 2, "magnetic_order": "none"}, "notes_on_the_results": {"notes": ["On their own k-mesh, these sums have 0.59 states per eV and atom at the Fermi level."]}, "run_times": {"this_property": ["r²SCAN single point with band energies, 3 runs (3 atoms, 11×11×11 k-mesh): from 6 s (bands at 84 k-points) to 10 s (bands at 320 k-points) on 4 vCPUs, summing to 23 s.", "BoltzTraP2, band interpolation and Boltzmann transport, 2 runs (3 atoms, 3 bands): 7 s (84 irreducible k-points) and 7 s (195 irreducible k-points) on 4 vCPUs (AMD EPYC).", "Together these used 2.5 vCPU-minutes."]}}